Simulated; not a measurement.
{"formula": "Cu3MgFe2O8", "space_group": "R-3m", "property": "surface energy and work function", "of": {"face": "(1 1 -2 0)", "termination": "half a plane of Cu2O4, with CuMgFe2O4 at 1.46 Å beneath it as cut"}, "method": {"name": "r²SCAN on a slab", "program": "dft", "known_error": "In our r²SCAN tests on four faces of Fe and Ni, work functions were 0.25 to 1.0 eV too low, and Fe's mean surface energy matched measurement; other magnets' are untested."}, "notes": ["The slab was started in the crystal's magnetic order, and no other was tried at the face.", "The surface stress is rough: in our test on one face of a metal, it went from 0.8 to 1.9 N/m with the mesh and the thickness.", "The moments are sizes, for each element's outermost atoms, however deep those lie. Each is within a sphere whose radius is about 0.4 of its atom's shortest bond, so a change in that bond at the face changes the value by that alone.", "The cut leaves half of one plane on each side, and a face that ends in a whole plane can have very different values.", "The cut breaks 12.4 Cu–O (1.99 to 2.06 Å), 4.1 Fe–O (1.87 Å) and 4.1 Mg–O (2.05 Å) bonds per nm², for the two new faces together.", "The slab's atoms weren't shaken in DFT, so any distortion that orders the orbitals at the face may have been missed. In our tests with a U on six faces whose ions have a choice of orbitals, shaking lowered two surface energies, by 12 and 23%.", "The slab is bare and stoichiometric. A learned potential (PET-OMat) chose its cut and starting positions, from which r²SCAN relaxed it. A reconstruction may have been missed, and no other thickness was tried.", "The remaining notes are on the crystal's structure and ground state.", "r²SCAN binds monovalent Cu in oxides too weakly against divalent Cu and the metal, by about 0.1 eV for each Cu atom in our test against measurement. So it makes Cu₂O unstable against CuO and Cu, though the real one is stable.", "Without a U, r²SCAN can turn an insulating oxide or halide with moments into a metal.", "r²SCAN can give a metal moments that are too large, or that the real one lacks, and can choose the wrong order."], "caution": "Some of these results are doubtful; see the notes after them.", "values": {"surface_energy_J_per_m2": 1.37, "work_function_eV": 5.91, "tensile_surface_stress_averaged_over_directions_N_per_m": 1.1, "outer_atoms_move_out_from_slab_middle_A": {"O": {"least": -0.71, "greatest": -0.13}, "Cu": -0.47}, "moment_within_spheres_of_topmost_atoms_μB": {"Cu": 0.11, "Fe": 3.38}, "their_moment_within_spheres_in_the_crystal_μB": {"Cu": 0.8, "Fe": 3.49}}, "structure": {"cell": {"a": 5.845, "c": 14.303}, "sites": [["Cu", "9d", 0.5, 0, 0.5], ["Mg", "3a", 0, 0, 0], ["Fe", "6c", 0, 0, 0.379], ["O", "6c", 0, 0, 0.2492], ["O", "18h", 0.1592, 0.8408, 0.0887]], "relaxed_in": "r²SCAN", "starting_structure": "a calculated one, made by putting other elements into a structure from the Materials Project or the Crystallography Open Database and relaxing it with the learned potential PET-OMat", "slab": {"atoms": 56, "thickness_A": 11.7, "surface_cell": {"a": 5.84, "b": 8.26, "gamma": 90.1}}}, "ground_state": {"method": "r²SCAN", "program": "dft", "energy_above_hull_meV_per_atom": 4, "magnetic_order": "ferrimagnetic"}, "notes_on_the_results": {"notes": ["Relaxing forms new Fe–O bonds of 1.99 Å in place of severed ones.", "It moves O atoms by up to 1.4 Å, so the values are of a face that has rearranged, and may no longer end as it was cut.", "In r²SCAN+U (U = 2.5 eV on Fe) the crystal is a metal. Here it's relaxed and cut without the U, which our slabs keep only for closed shells, or for magnets with a clear gap. The slab's d or f electrons may still have settled in other orbitals than the crystal's, which isn't checked directly.", "Another cut of this face gives 1.3 J/m²."]}, "run_times": {"this_property": ["The learned potential PET-OMat, first guess at the structure, which DFT may not use (14 atoms): 7 s on 4 vCPUs (AMD EPYC).", "The learned potential PET-OMat, screening and relaxations of candidate slabs, 4 runs: from 80 s (at most 96 atoms, 1 face) to 6.2 min (at most 96 atoms, 12 faces) on 16 vCPUs (AMD EPYC), summing to 14 min.", "r²SCAN relaxation in a fixed cell, 7 runs (spin-polarised, cell with vacuum): from 3.8 min (42 atoms, 49 k-points, 7 steps) to 27 min (84 atoms, 28 k-points, 8 steps) on 16 vCPUs (Intel Xeon), summing to 88 min.", "r²SCAN single point, 12 runs (spin-polarised): from 72 s (14 atoms, 1,400 k-points) to 18 min (84 atoms, 60 k-points, cell with vacuum) on 16 vCPUs (Intel Xeon), summing to 84 min.", "Together these used 50 vCPU-hours.", "These runs were for 7 cuts of its faces together."]}}